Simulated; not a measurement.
{"material": "amorphous Mg₀.₅Zn₀.₅O₀.₇₃N₀.₁₈ on 4H-SiC", "family": "amorphous insulators on GaN and silicon carbide", "design": {"channel": "4H-SiC", "host": "Mg", "guest": "Zn", "share": 0.5, "nitrogen": 0.2}, "what": "one periodic stack of amorphous Mg₀.₅Zn₀.₅O₀.₇₃N₀.₁₈ and 4H-SiC(0001), with two interfaces", "formula": "Mg34Zn34C120H24N14O59Si120", "method": "Quenched from the melt with the learned potential PET-MAD, and partly relaxed in r²SCAN with the channel's inner planes held. The barriers use this stack's line-up, HSE06 edges for the channel, and dielectric-dependent PBE0 edges for the vibrating glass. The channel is two mirrored halves, whose backs are capped with hydrogen and face each other across a gap.", "check_against_measurements": {"summary": "Barriers for holes were compared with 18 photoemission values from three groups, mostly of simple oxides on GaN. A change of insulator within one group's values was 0.63 eV off, against 1.03 eV for predicting no change, but among the metal oxides alone it was hardly better than predicting no change. Barriers for electrons failed the same check (1.6 eV off, no better than no change), and oxynitrides, the interface's own dipole and the other properties are unchecked.", "properties": {"barrier for holes": {"bar": "missed, with an error in a change of 0.63 eV, where 0.5 was allowed and predicting no change gives 1.03", "least_change_taken_as_resolved": "0.65 eV"}}, "failed": {"barrier for electrons": "an error in a change of 1.63 eV, against a bar of 0.50 and 1.60 for predicting no change"}}, "known_limit": "Against 12 measured cases on GaN and SiC, ten of this method's conduction edges were within about 0.8 eV, as often high as low. MgO's was about 3 eV too low, and that of an oxide of Al and Ti 1.5 eV too high. So a change in the barrier for electrons between insulators was no better than predicting none.", "caveats": ["By our own rule, a cell is partly crystallised if its cations' strongest Bragg peak is over half a perfect crystal's. Glassy ones have 0.15 to 0.4 of it, and some lie between.", "The hybrid's gaps of these glasses can miss those of real films by about 2 eV either way. Silica's is 9.9 eV against a measured 8.9 (Afanas'ev and Stesmans, 2000), and MgO's barriers on GaN are 2.3 eV for holes and 0.1 for electrons, against a measured 1.2 and 2.8 (Supardan and colleagues, 2019)."], "why_null": "On GaN, this method put the conduction edge about 3 eV too low for MgO, and 1.5 eV too high for an oxide of Al and Ti, so it gives no barrier for electrons for insulators like those.", "quench_ps": 13.8, "partly_crystallised": false, "strongest_bragg_peak_of_the_cations": 0.469, "barriers_ev": {"electrons": null, "holes": 1.925}, "r2scan_gap_at_one_k_point_ev": 0.34, "largest_force_left_ev_angstrom": 0.051, "structure_from_learned_potential": {"lattice_angstrom": [[9.228, 5.328, 0.0], [-9.228, 5.328, 0.0], [0.0, 0.0, 47.803]], "sites_fractional": [["Si", 0.0022, 0.503, 0.5752], ["Si", 0.1672, 0.8329, 0.5726], ["Si", 0.002, 0.0012, 0.5741], ["Si", 0.1649, 0.3321, 0.5726], ["Si", 0.3318, 0.6664, 0.5739], ["Si", 0.3338, 0.1694, 0.5734], ["Si", 0.5025, 0.5043, 0.5743], ["Si", 0.6652, 0.8327, 0.5729], ["Si", 0.5017, 0.0036, 0.5722], ["Si", 0.6676, 0.338, 0.5739], ["Si", 0.8334, 0.6708, 0.5747], ["Si", 0.8324, 0.1682, 0.5723], ["C", 0.1675, 0.6672, 0.56], ["C", 0.3339, 0.0024, 0.5602], ["C", 0.1669, 0.1669, 0.5602], ["C", 0.3319, 0.5004, 0.5605], ["C", 0.4985, 0.8341, 0.5602], ["C", 0.5002, 0.3346, 0.5605], ["C", 0.6667, 0.6689, 0.5595], ["C", 0.8346, 0.001, 0.5606], ["C", 0.6671, 0.1702, 0.5598], ["C", 0.8346, 0.502, 0.5608], ["C", 0.0025, 0.8367, 0.5601], ["C", 0.9997, 0.3344, 0.5603], ["Si", 0.1664, 0.6663, 0.5208], ["Si", 0.3332, 0.0005, 0.5206], ["Si", 0.1666, 0.1665, 0.5206], ["Si", 0.3331, 0.5003, 0.521], ["Si", 0.4994, 0.8328, 0.5207], ["Si", 0.5003, 0.3338, 0.521], ["Si", 0.6667, 0.6668, 0.5208], ["Si", 0.8338, 0.9998, 0.5208], ["Si", 0.6669, 0.1678, 0.5205], ["Si", 0.8335, 0.5003, 0.5214], ["Si", 0.0001, 0.8338, 0.5209], ["Si", 0.9999, 0.3339, 0.5208], ["C", 0.1667, 0.5, 0.5075], ["C", 0.3333, 0.8333, 0.5075], ["C", 0.1667, 1.0, 0.5075], ["C", 0.3333, 0.3333, 0.5075], ["C", 0.5, 0.6667, 0.5075], ["C", 0.5, 0.1667, 0.5075], ["C", 0.6667, 0.5, 0.5075], ["C", 0.8333, 0.8333, 0.5075], ["C", 0.6667, 1.0, 0.5075], ["C", 0.8333, 0.3333, 0.5075], ["C", 0.0, 0.6667, 0.5075], ["C", 0.0, 0.1667, 0.5075], ["Si", 0.1667, 0.5, 0.4679], ["Si", 0.3333, 0.8333, 0.4679], ["Si", 0.1667, 1.0, 0.4679], ["Si", 0.3333, 0.3333, 0.4679], ["Si", 0.5, 0.6667, 0.4679], ["Si", 0.5, 0.1667, 0.4679], ["Si", 0.6667, 0.5, 0.4679], ["Si", 0.8333, 0.8333, 0.4679], ["Si", 0.6667, 1.0, 0.4679], ["Si", 0.8333, 0.3333, 0.4679], ["Si", 0.0, 0.6667, 0.4679], ["Si", 0.0, 0.1667, 0.4679], ["C", 0.1667, 0.6667, 0.4547], ["C", 0.3333, 0.0, 0.4547], ["C", 0.1667, 0.1667, 0.4547], ["C", 0.3333, 0.5, 0.4547], ["C", 0.5, 0.8333, 0.4547], ["C", 0.5, 0.3333, 0.4547], ["C", 0.6667, 0.6667, 0.4547], ["C", 0.8333, 0.0, 0.4547], ["C", 0.6667, 0.1667, 0.4547], ["C", 0.8333, 0.5, 0.4547], ["C", 0.0, 0.8333, 0.4547], ["C", 0.0, 0.3333, 0.4547], ["Si", 0.1667, 0.6667, 0.4152], ["Si", 0.3333, 0.0, 0.4152], ["Si", 0.1667, 0.1667, 0.4152], ["Si", 0.3333, 0.5, 0.4152], ["Si", 0.5, 0.8333, 0.4152], ["Si", 0.5, 0.3333, 0.4152], ["Si", 0.6667, 0.6667, 0.4152], ["Si", 0.8333, 0.0, 0.4152], ["Si", 0.6667, 0.1667, 0.4152], ["Si", 0.8333, 0.5, 0.4152], ["Si", 0.0, 0.8333, 0.4152], ["Si", 0.0, 0.3333, 0.4152], ["C", 1.0, 0.5, 0.4022], ["C", 0.1667, 0.8333, 0.4022], ["C", 0.0, 0.0, 0.4022], ["C", 0.1667, 0.3333, 0.4022], ["C", 0.3333, 0.6667, 0.4022], ["C", 0.3333, 0.1667, 0.4022], ["C", 0.5, 0.5, 0.4022], ["C", 0.6667, 0.8333, 0.4022], ["C", 0.5, 1.0, 0.4022], ["C", 0.6667, 0.3333, 0.4022], ["C", 0.8333, 0.6667, 0.4022], ["C", 0.8333, 0.1667, 0.4022], ["Si", 1.0, 0.5, 0.3626], ["Si", 0.1667, 0.8333, 0.3626], ["Si", 0.0, 0.0, 0.3626], ["Si", 0.1667, 0.3333, 0.3626], ["Si", 0.3333, 0.6667, 0.3626], ["Si", 0.3333, 0.1667, 0.3626], ["Si", 0.5, 0.5, 0.3626], ["Si", 0.6667, 0.8333, 0.3626], ["Si", 0.5, 1.0, 0.3626], ["Si", 0.6667, 0.3333, 0.3626], ["Si", 0.8333, 0.6667, 0.3626], ["Si", 0.8333, 0.1667, 0.3626], ["C", 0.1667, 0.6667, 0.3494], ["C", 0.3333, 0.0, 0.3494], ["C", 0.1667, 0.1667, 0.3494], ["C", 0.3333, 0.5, 0.3494], ["C", 0.5, 0.8333, 0.3494], ["C", 0.5, 0.3333, 0.3494], ["C", 0.6667, 0.6667, 0.3494], ["C", 0.8333, 0.0, 0.3494], ["C", 0.6667, 0.1667, 0.3494], ["C", 0.8333, 0.5, 0.3494], ["C", 0.0, 0.8333, 0.3494], ["C", 0.0, 0.3333, 0.3494], ["H", 0.1667, 0.6667, 0.327], ["H", 0.3333, 0.0, 0.327], ["H", 0.1667, 0.1667, 0.327], ["H", 0.3333, 0.5, 0.327], ["H", 0.5, 0.8333, 0.327], ["H", 0.5, 0.3333, 0.327], ["H", 0.6667, 0.6667, 0.327], ["H", 0.8333, 0.0, 0.327], ["H", 0.6667, 0.1667, 0.327], ["H", 0.8333, 0.5, 0.327], ["H", 0.0, 0.8333, 0.327], ["H", 0.0, 0.3333, 0.327], ["Si", 0.9961, 0.4994, 0.0009], ["Si", 0.1628, 0.8366, 0.9999], ["Si", 0.9956, 0.001, 0.0003], ["Si", 0.1656, 0.3346, 0.0011], ["Si", 0.3295, 0.6674, 0.9974], ["Si", 0.33, 0.1692, 0.9986], ["Si", 0.502, 0.5061, 0.9982], ["Si", 0.6637, 0.8344, 0.0008], ["Si", 0.4952, 0.9995, 0.0006], ["Si", 0.6601, 0.3317, 0.0011], ["Si", 0.8332, 0.6656, 0.9982], ["Si", 0.8276, 0.1655, 0.0022], ["C", 0.164, 0.6682, 0.0122], ["C", 0.3301, 0.0016, 0.0129], ["C", 0.1635, 0.1669, 0.0134], ["C", 0.3327, 0.5033, 0.0123], ["C", 0.4952, 0.8322, 0.0127], ["C", 0.4959, 0.336, 0.0129], ["C", 0.6677, 0.669, 0.0128], ["C", 0.8301, 0.0002, 0.014], ["C", 0.6612, 0.1654, 0.0142], ["C", 0.83, 0.4988, 0.0133], ["C", 0.997, 0.8343, 0.013], ["C", 0.9974, 0.3337, 0.0137], ["Si", 0.1667, 0.6672, 0.0522], ["Si", 0.3327, 0.0005, 0.0524], ["Si", 0.1666, 0.1667, 0.0526], ["Si", 0.3339, 0.5011, 0.0521], ["Si", 0.4986, 0.8325, 0.0524], ["Si", 0.4989, 0.334, 0.0523], ["Si", 0.6669, 0.6667, 0.0522], ["Si", 0.8329, 0.9996, 0.0531], ["Si", 0.6654, 0.1663, 0.0532], ["Si", 0.8327, 0.5002, 0.0526], ["Si", 0.9993, 0.8333, 0.0524], ["Si", 0.9998, 0.3336, 0.053], ["C", 0.1667, 0.5, 0.0657], ["C", 0.3333, 0.8333, 0.0657], ["C", 0.1667, 1.0, 0.0657], ["C", 0.3333, 0.3333, 0.0657], ["C", 0.5, 0.6667, 0.0657], ["C", 0.5, 0.1667, 0.0657], ["C", 0.6667, 0.5, 0.0657], ["C", 0.8333, 0.8333, 0.0657], ["C", 0.6667, 1.0, 0.0657], ["C", 0.8333, 0.3333, 0.0657], ["C", 0.0, 0.6667, 0.0657], ["C", 0.0, 0.1667, 0.0657], ["Si", 0.1667, 0.5, 0.1053], ["Si", 0.3333, 0.8333, 0.1053], ["Si", 0.1667, 1.0, 0.1053], ["Si", 0.3333, 0.3333, 0.1053], ["Si", 0.5, 0.6667, 0.1053], ["Si", 0.5, 0.1667, 0.1053], ["Si", 0.6667, 0.5, 0.1053], ["Si", 0.8333, 0.8333, 0.1053], ["Si", 0.6667, 1.0, 0.1053], ["Si", 0.8333, 0.3333, 0.1053], ["Si", 0.0, 0.6667, 0.1053], ["Si", 0.0, 0.1667, 0.1053], ["C", 0.1667, 0.6667, 0.1185], ["C", 0.3333, 0.0, 0.1185], ["C", 0.1667, 0.1667, 0.1185], ["C", 0.3333, 0.5, 0.1185], ["C", 0.5, 0.8333, 0.1185], ["C", 0.5, 0.3333, 0.1185], ["C", 0.6667, 0.6667, 0.1185], ["C", 0.8333, 0.0, 0.1185], ["C", 0.6667, 0.1667, 0.1185], ["C", 0.8333, 0.5, 0.1185], ["C", 0.0, 0.8333, 0.1185], ["C", 0.0, 0.3333, 0.1185], ["Si", 0.1667, 0.6667, 0.158], ["Si", 0.3333, 0.0, 0.158], ["Si", 0.1667, 0.1667, 0.158], ["Si", 0.3333, 0.5, 0.158], ["Si", 0.5, 0.8333, 0.158], ["Si", 0.5, 0.3333, 0.158], ["Si", 0.6667, 0.6667, 0.158], ["Si", 0.8333, 0.0, 0.158], ["Si", 0.6667, 0.1667, 0.158], ["Si", 0.8333, 0.5, 0.158], ["Si", 0.0, 0.8333, 0.158], ["Si", 0.0, 0.3333, 0.158], ["C", 1.0, 0.5, 0.1711], ["C", 0.1667, 0.8333, 0.1711], ["C", 0.0, 0.0, 0.1711], ["C", 0.1667, 0.3333, 0.1711], ["C", 0.3333, 0.6667, 0.1711], ["C", 0.3333, 0.1667, 0.1711], ["C", 0.5, 0.5, 0.1711], ["C", 0.6667, 0.8333, 0.1711], ["C", 0.5, 1.0, 0.1711], ["C", 0.6667, 0.3333, 0.1711], ["C", 0.8333, 0.6667, 0.1711], ["C", 0.8333, 0.1667, 0.1711], ["Si", 1.0, 0.5, 0.2107], ["Si", 0.1667, 0.8333, 0.2107], ["Si", 0.0, 0.0, 0.2107], ["Si", 0.1667, 0.3333, 0.2107], ["Si", 0.3333, 0.6667, 0.2107], ["Si", 0.3333, 0.1667, 0.2107], ["Si", 0.5, 0.5, 0.2107], ["Si", 0.6667, 0.8333, 0.2107], ["Si", 0.5, 1.0, 0.2107], ["Si", 0.6667, 0.3333, 0.2107], ["Si", 0.8333, 0.6667, 0.2107], ["Si", 0.8333, 0.1667, 0.2107], ["C", 0.1667, 0.6667, 0.2239], ["C", 0.3333, 0.0, 0.2239], ["C", 0.1667, 0.1667, 0.2239], ["C", 0.3333, 0.5, 0.2239], ["C", 0.5, 0.8333, 0.2239], ["C", 0.5, 0.3333, 0.2239], ["C", 0.6667, 0.6667, 0.2239], ["C", 0.8333, 0.0, 0.2239], ["C", 0.6667, 0.1667, 0.2239], ["C", 0.8333, 0.5, 0.2239], ["C", 0.0, 0.8333, 0.2239], ["C", 0.0, 0.3333, 0.2239], ["H", 0.1667, 0.6667, 0.2463], ["H", 0.3333, 0.0, 0.2463], ["H", 0.1667, 0.1667, 0.2463], ["H", 0.3333, 0.5, 0.2463], ["H", 0.5, 0.8333, 0.2463], ["H", 0.5, 0.3333, 0.2463], ["H", 0.6667, 0.6667, 0.2463], ["H", 0.8333, 0.0, 0.2463], ["H", 0.6667, 0.1667, 0.2463], ["H", 0.8333, 0.5, 0.2463], ["H", 0.0, 0.8333, 0.2463], ["H", 0.0, 0.3333, 0.2463], ["Zn", 0.9795, 0.1676, 0.6308], ["Zn", 0.1542, 0.8795, 0.8896], ["O", 0.1265, 0.6326, 0.7041], ["O", 0.6656, 0.9766, 0.7035], ["Mg", 0.4835, 0.6254, 0.8137], ["Zn", 0.8464, 0.3467, 0.6269], ["O", 0.338, 0.0133, 0.6521], ["Zn", 0.9416, 0.9865, 0.891], ["Zn", 0.4274, 0.519, 0.7512], ["Mg", 0.8116, 0.1375, 0.6791], ["O", 0.4321, 0.7479, 0.8973], ["Zn", 0.4467, 0.3404, 0.9444], ["O", 0.8362, 0.5281, 0.7646], ["O", 0.7724, 0.8445, 0.7552], ["O", 0.2721, 0.5181, 0.8088], ["O", 0.0402, 0.824, 0.6581], ["Zn", 0.9025, 0.5344, 0.8931], ["Mg", 0.1497, 0.8352, 0.6927], ["Zn", 0.9412, 0.2156, 0.8325], ["O", 0.8431, 0.5153, 0.6593], ["Zn", 0.7068, 0.2584, 0.8402], ["O", 0.3492, 0.9856, 0.7059], ["Zn", 0.1541, 0.6732, 0.9451], ["Mg", 0.1435, 0.1672, 0.943], ["Mg", 0.9768, 0.4706, 0.6808], ["O", 0.5057, 0.0107, 0.6067], ["Mg", 0.4764, 0.3272, 0.7851], ["Zn", 0.3306, 0.0108, 0.9456], ["O", 0.5067, 0.3357, 0.6689], ["Zn", 0.4982, 0.8302, 0.9424], ["Zn", 0.8085, 0.4849, 0.946], ["Zn", 0.3466, 0.3506, 0.6252], ["O", 0.4951, 0.0017, 0.9658], ["Zn", 0.1322, 0.3089, 0.8915], ["Zn", 0.6609, 0.8333, 0.678], ["Zn", 0.1391, 0.9117, 0.7894], ["Zn", 0.2262, 0.6647, 0.8924], ["O", 0.3625, 0.0081, 0.9057], ["N", 0.7838, 0.3433, 0.9145], ["Zn", 0.2331, 0.1778, 0.7377], ["N", 0.5091, 0.5212, 0.9623], ["Mg", 0.4518, 0.8937, 0.7961], ["Mg", 0.6603, 0.0005, 0.6292], ["Zn", 0.9856, 0.3273, 0.9485], ["Mg", 0.5014, 0.1684, 0.6303], ["O", 0.5053, 0.2273, 0.7527], ["O", 0.3147, 0.953, 0.8072], ["O", 0.1597, 0.3336, 0.9666], ["O", 0.4728, 0.2347, 0.8667], ["Mg", 0.9925, 0.6696, 0.6277], ["O", 0.8255, 0.8777, 0.8565], ["N", 0.8372, 0.6832, 0.609], ["Mg", 0.1707, 0.4822, 0.6297], ["Mg", 0.3018, 0.161, 0.8921], ["O", 0.1598, 0.8419, 0.9649], ["O", 0.6627, 0.3344, 0.6092], ["Mg", 0.4018, 0.5528, 0.8823], ["Zn", 0.6919, 0.3448, 0.7419], ["O", 0.2149, 0.1915, 0.6991], ["O", 0.6069, 0.8549, 0.8108], ["O", 0.2973, 0.3269, 0.7638], ["Mg", 0.7677, 0.6667, 0.776], ["O", 0.1134, 0.0172, 0.9134], ["O", 0.1968, 0.4977, 0.8717], ["Zn", 0.331, 0.5028, 0.9441], ["N", 0.9975, 0.3147, 0.6625], ["N", 0.3233, 0.67, 0.9606], ["Mg", 0.4922, 0.5164, 0.6817], ["Mg", 0.5989, 0.842, 0.7356], ["O", 0.6603, 0.8392, 0.6073], ["O", 0.3309, 0.6683, 0.609], ["O", 0.9861, 0.002, 0.966], ["O", 0.1459, 0.9851, 0.7526], ["Mg", 0.8247, 0.8415, 0.6294], ["N", 0.4606, 0.6274, 0.7182], ["O", 0.9768, 0.1897, 0.9222], ["Mg", 0.8215, 0.9387, 0.7919], ["N", 0.5054, 0.51, 0.6091], ["O", 0.1588, 0.32, 0.6076], ["N", 0.9175, 0.38, 0.8284], ["O", 0.3288, 0.1664, 0.6086], ["O", 0.9313, 0.8237, 0.8002], ["Zn", 0.2971, 0.6341, 0.7101], ["O", 0.8221, 0.1649, 0.6069], ["Mg", 0.1643, 0.9801, 0.6299], ["N", 0.8433, 0.6625, 0.9627], ["O", 0.0088, 0.0084, 0.6094], ["Zn", 0.6838, 0.9333, 0.8471], ["Mg", 0.8153, 0.1752, 0.8954], ["Zn", 0.841, 0.4394, 0.7987], ["Mg", 0.3416, 0.1028, 0.8347], ["Mg", 0.9564, 0.5871, 0.7303], ["O", 0.8191, 0.3958, 0.7115], ["Zn", 0.0083, 0.9621, 0.8337], ["O", 0.478, 0.8963, 0.7573], ["O", 0.1748, 0.8317, 0.6072], ["Zn", 0.9524, 0.8887, 0.7384], ["O", 0.6533, 0.3205, 0.9669], ["N", 0.3214, 0.3655, 0.9103], ["O", 0.5614, 0.5515, 0.7837], ["Zn", 0.5043, 0.9593, 0.8923], ["Mg", 0.2085, 0.3077, 0.8003], ["O", 0.5319, 0.5831, 0.8511], ["O", 0.9641, 0.1659, 0.8698], ["N", 0.3184, 0.1657, 0.9631], ["Zn", 0.1264, 0.4942, 0.8338], ["O", 0.8194, 0.1624, 0.968], ["Zn", 0.4219, 0.0244, 0.7432], ["Mg", 0.5008, 0.6718, 0.6312], ["Zn", 0.6268, 0.3162, 0.8916], ["O", 0.6569, 0.1656, 0.6594], ["O", 0.3515, 0.2748, 0.8187], ["O", 0.9938, 0.4936, 0.9657], ["Mg", 0.3532, 0.1458, 0.6828], ["Mg", 0.168, 0.3175, 0.6796], ["Mg", 0.6863, 0.3444, 0.678], ["O", 0.6351, 0.3413, 0.8129], ["O", 0.7411, 0.5125, 0.8705], ["Mg", 0.6623, 0.1676, 0.9458], ["Zn", 0.7316, 0.6815, 0.8666], ["O", 0.1675, 0.0042, 0.8584], ["O", 0.6645, 0.8435, 0.9664], ["O", 0.9979, 0.114, 0.8079], ["Mg", 0.3472, 0.8509, 0.6281], ["O", 0.8144, 0.8333, 0.9183], ["O", 0.8213, 0.0009, 0.6528], ["Mg", 0.8544, 0.6965, 0.6771], ["Mg", 0.5347, 0.4028, 0.8416], ["Zn", 0.6841, 0.6811, 0.9458], ["O", 0.6562, 0.0846, 0.8626], ["Mg", 0.8176, 0.999, 0.9429], ["O", 0.9527, 0.7497, 0.7137], ["Mg", 0.9886, 0.8438, 0.941], ["Zn", 0.4954, 0.9784, 0.6813], ["N", 0.6692, 0.6768, 0.6619], ["N", 0.0149, 0.5071, 0.6106], ["Mg", 0.6751, 0.5226, 0.6302], ["N", 0.0769, 0.6929, 0.9074], ["O", 0.4889, 0.8383, 0.6538], ["O", 0.3196, 0.4713, 0.6573], ["O", 0.6611, 0.0174, 0.9205]]}, "structure_after_r2scan": {"lattice_angstrom": [[9.228, 5.328, 0.0], [-9.228, 5.328, 0.0], [0.0, 0.0, 47.803]], "sites_fractional": [["Si", 0.0047, 0.5022, 0.575], ["Si", 0.1695, 0.8325, 0.5723], ["Si", 0.0038, 0.0005, 0.5737], ["Si", 0.1664, 0.3312, 0.5723], ["Si", 0.3336, 0.6656, 0.5737], ["Si", 0.3353, 0.168, 0.5731], ["Si", 0.5046, 0.5035, 0.5741], ["Si", 0.6666, 0.8318, 0.5727], ["Si", 0.503, 0.0021, 0.5721], ["Si", 0.6687, 0.3365, 0.5736], ["Si", 0.8357, 0.67, 0.5745], ["Si", 0.8338, 0.167, 0.5722], ["C", 0.1692, 0.6668, 0.56], ["C", 0.3356, 0.0017, 0.5602], ["C", 0.1686, 0.1663, 0.5601], ["C", 0.3337, 0.4997, 0.5606], ["C", 0.5, 0.8333, 0.5603], ["C", 0.5015, 0.3338, 0.5605], ["C", 0.6685, 0.6684, 0.5596], ["C", 0.8357, 0.0001, 0.5606], ["C", 0.6684, 0.1691, 0.56], ["C", 0.836, 0.5009, 0.5609], ["C", 0.0042, 0.8358, 0.5601], ["C", 0.001, 0.3334, 0.5603], ["Si", 0.1667, 0.6661, 0.5207], ["Si", 0.3335, 0.0004, 0.5205], ["Si", 0.1669, 0.1662, 0.5205], ["Si", 0.3334, 0.5002, 0.5209], ["Si", 0.4995, 0.8326, 0.5206], ["Si", 0.5005, 0.3336, 0.5209], ["Si", 0.6669, 0.6667, 0.5208], ["Si", 0.834, 0.9996, 0.5208], ["Si", 0.667, 0.1676, 0.5205], ["Si", 0.8337, 0.5001, 0.5213], ["Si", 0.0004, 0.8337, 0.5208], ["Si", 0.0, 0.3337, 0.5207], ["C", 0.1667, 0.5, 0.5075], ["C", 0.3333, 0.8333, 0.5075], ["C", 0.1667, 1.0, 0.5075], ["C", 0.3333, 0.3333, 0.5075], ["C", 0.5, 0.6667, 0.5075], ["C", 0.5, 0.1667, 0.5075], ["C", 0.6667, 0.5, 0.5075], ["C", 0.8333, 0.8333, 0.5075], ["C", 0.6667, 1.0, 0.5075], ["C", 0.8333, 0.3333, 0.5075], ["C", 0.0, 0.6667, 0.5075], ["C", 0.0, 0.1667, 0.5075], ["Si", 0.1667, 0.5, 0.4679], ["Si", 0.3333, 0.8333, 0.4679], ["Si", 0.1667, 1.0, 0.4679], ["Si", 0.3333, 0.3333, 0.4679], ["Si", 0.5, 0.6667, 0.4679], ["Si", 0.5, 0.1667, 0.4679], ["Si", 0.6667, 0.5, 0.4679], ["Si", 0.8333, 0.8333, 0.4679], ["Si", 0.6667, 1.0, 0.4679], ["Si", 0.8333, 0.3333, 0.4679], ["Si", 0.0, 0.6667, 0.4679], ["Si", 0.0, 0.1667, 0.4679], ["C", 0.1667, 0.6667, 0.4547], ["C", 0.3333, 0.0, 0.4547], ["C", 0.1667, 0.1667, 0.4547], ["C", 0.3333, 0.5, 0.4547], ["C", 0.5, 0.8333, 0.4547], ["C", 0.5, 0.3333, 0.4547], ["C", 0.6667, 0.6667, 0.4547], ["C", 0.8333, 0.0, 0.4547], ["C", 0.6667, 0.1667, 0.4547], ["C", 0.8333, 0.5, 0.4547], ["C", 0.0, 0.8333, 0.4547], ["C", 0.0, 0.3333, 0.4547], ["Si", 0.1667, 0.6667, 0.4152], ["Si", 0.3333, 0.0, 0.4152], ["Si", 0.1667, 0.1667, 0.4152], ["Si", 0.3333, 0.5, 0.4152], ["Si", 0.5, 0.8333, 0.4152], ["Si", 0.5, 0.3333, 0.4152], ["Si", 0.6667, 0.6667, 0.4152], ["Si", 0.8333, 0.0, 0.4152], ["Si", 0.6667, 0.1667, 0.4152], ["Si", 0.8333, 0.5, 0.4152], ["Si", 0.0, 0.8333, 0.4152], ["Si", 0.0, 0.3333, 0.4152], ["C", 1.0, 0.5, 0.4022], ["C", 0.1667, 0.8333, 0.4022], ["C", 0.0, 0.0, 0.4022], ["C", 0.1667, 0.3333, 0.4022], ["C", 0.3333, 0.6667, 0.4022], ["C", 0.3333, 0.1667, 0.4022], ["C", 0.5, 0.5, 0.4022], ["C", 0.6667, 0.8333, 0.4022], ["C", 0.5, 1.0, 0.4022], ["C", 0.6667, 0.3333, 0.4022], ["C", 0.8333, 0.6667, 0.4022], ["C", 0.8333, 0.1667, 0.4022], ["Si", 1.0, 0.5, 0.3626], ["Si", 0.1667, 0.8333, 0.3626], ["Si", 0.0, 0.0, 0.3626], ["Si", 0.1667, 0.3333, 0.3626], ["Si", 0.3333, 0.6667, 0.3626], ["Si", 0.3333, 0.1667, 0.3626], ["Si", 0.5, 0.5, 0.3626], ["Si", 0.6667, 0.8333, 0.3626], ["Si", 0.5, 1.0, 0.3626], ["Si", 0.6667, 0.3333, 0.3626], ["Si", 0.8333, 0.6667, 0.3626], ["Si", 0.8333, 0.1667, 0.3626], ["C", 0.1667, 0.6667, 0.3494], ["C", 0.3333, 0.0, 0.3494], ["C", 0.1667, 0.1667, 0.3494], ["C", 0.3333, 0.5, 0.3494], ["C", 0.5, 0.8333, 0.3494], ["C", 0.5, 0.3333, 0.3494], ["C", 0.6667, 0.6667, 0.3494], ["C", 0.8333, 0.0, 0.3494], ["C", 0.6667, 0.1667, 0.3494], ["C", 0.8333, 0.5, 0.3494], ["C", 0.0, 0.8333, 0.3494], ["C", 0.0, 0.3333, 0.3494], ["H", 0.1667, 0.6667, 0.327], ["H", 0.3333, 0.0, 0.327], ["H", 0.1667, 0.1667, 0.327], ["H", 0.3333, 0.5, 0.327], ["H", 0.5, 0.8333, 0.327], ["H", 0.5, 0.3333, 0.327], ["H", 0.6667, 0.6667, 0.327], ["H", 0.8333, 0.0, 0.327], ["H", 0.6667, 0.1667, 0.327], ["H", 0.8333, 0.5, 0.327], ["H", 0.0, 0.8333, 0.327], ["H", 0.0, 0.3333, 0.327], ["Si", 0.9972, 0.4973, 0.001], ["Si", 0.1637, 0.8345, 0.0], ["Si", 0.9956, 0.9979, 0.0002], ["Si", 0.1657, 0.3321, 0.001], ["Si", 0.3303, 0.6649, 0.9976], ["Si", 0.3305, 0.1663, 0.9988], ["Si", 0.5026, 0.5034, 0.9985], ["Si", 0.665, 0.8325, 0.0006], ["Si", 0.497, 0.9977, 0.0006], ["Si", 0.6608, 0.3294, 0.001], ["Si", 0.8343, 0.6636, 0.9984], ["Si", 0.8291, 0.164, 0.0023], ["C", 0.1648, 0.6665, 0.0122], ["C", 0.3314, 0.9994, 0.0129], ["C", 0.1636, 0.1645, 0.0131], ["C", 0.333, 0.5007, 0.0123], ["C", 0.4966, 0.8305, 0.0125], ["C", 0.4968, 0.3336, 0.0128], ["C", 0.6684, 0.6673, 0.0127], ["C", 0.8308, 0.9983, 0.0139], ["C", 0.6626, 0.1641, 0.014], ["C", 0.8307, 0.4967, 0.0131], ["C", 0.9979, 0.8325, 0.0129], ["C", 0.9984, 0.332, 0.0136], ["Si", 0.1668, 0.6668, 0.0523], ["Si", 0.3329, 0.0001, 0.0525], ["Si", 0.1664, 0.1661, 0.0526], ["Si", 0.3338, 0.5006, 0.0522], ["Si", 0.4989, 0.8322, 0.0524], ["Si", 0.4991, 0.3336, 0.0523], ["Si", 0.6672, 0.6665, 0.0523], ["Si", 0.833, 0.9993, 0.0531], ["Si", 0.6655, 0.166, 0.0532], ["Si", 0.8327, 0.4997, 0.0526], ["Si", 0.9994, 0.8331, 0.0525], ["Si", 0.9998, 0.3332, 0.0531], ["C", 0.1667, 0.5, 0.0657], ["C", 0.3333, 0.8333, 0.0657], ["C", 0.1667, 1.0, 0.0657], ["C", 0.3333, 0.3333, 0.0657], ["C", 0.5, 0.6667, 0.0657], ["C", 0.5, 0.1667, 0.0657], ["C", 0.6667, 0.5, 0.0657], ["C", 0.8333, 0.8333, 0.0657], ["C", 0.6667, 1.0, 0.0657], ["C", 0.8333, 0.3333, 0.0657], ["C", 0.0, 0.6667, 0.0657], ["C", 0.0, 0.1667, 0.0657], ["Si", 0.1667, 0.5, 0.1053], ["Si", 0.3333, 0.8333, 0.1053], ["Si", 0.1667, 1.0, 0.1053], ["Si", 0.3333, 0.3333, 0.1053], ["Si", 0.5, 0.6667, 0.1053], ["Si", 0.5, 0.1667, 0.1053], ["Si", 0.6667, 0.5, 0.1053], ["Si", 0.8333, 0.8333, 0.1053], ["Si", 0.6667, 1.0, 0.1053], ["Si", 0.8333, 0.3333, 0.1053], ["Si", 0.0, 0.6667, 0.1053], ["Si", 0.0, 0.1667, 0.1053], ["C", 0.1667, 0.6667, 0.1185], ["C", 0.3333, 0.0, 0.1185], ["C", 0.1667, 0.1667, 0.1185], ["C", 0.3333, 0.5, 0.1185], ["C", 0.5, 0.8333, 0.1185], ["C", 0.5, 0.3333, 0.1185], ["C", 0.6667, 0.6667, 0.1185], ["C", 0.8333, 0.0, 0.1185], ["C", 0.6667, 0.1667, 0.1185], ["C", 0.8333, 0.5, 0.1185], ["C", 0.0, 0.8333, 0.1185], ["C", 0.0, 0.3333, 0.1185], ["Si", 0.1667, 0.6667, 0.158], ["Si", 0.3333, 0.0, 0.158], ["Si", 0.1667, 0.1667, 0.158], ["Si", 0.3333, 0.5, 0.158], ["Si", 0.5, 0.8333, 0.158], ["Si", 0.5, 0.3333, 0.158], ["Si", 0.6667, 0.6667, 0.158], ["Si", 0.8333, 0.0, 0.158], ["Si", 0.6667, 0.1667, 0.158], ["Si", 0.8333, 0.5, 0.158], ["Si", 0.0, 0.8333, 0.158], ["Si", 0.0, 0.3333, 0.158], ["C", 1.0, 0.5, 0.1711], ["C", 0.1667, 0.8333, 0.1711], ["C", 0.0, 0.0, 0.1711], ["C", 0.1667, 0.3333, 0.1711], ["C", 0.3333, 0.6667, 0.1711], ["C", 0.3333, 0.1667, 0.1711], ["C", 0.5, 0.5, 0.1711], ["C", 0.6667, 0.8333, 0.1711], ["C", 0.5, 1.0, 0.1711], ["C", 0.6667, 0.3333, 0.1711], ["C", 0.8333, 0.6667, 0.1711], ["C", 0.8333, 0.1667, 0.1711], ["Si", 1.0, 0.5, 0.2107], ["Si", 0.1667, 0.8333, 0.2107], ["Si", 0.0, 0.0, 0.2107], ["Si", 0.1667, 0.3333, 0.2107], ["Si", 0.3333, 0.6667, 0.2107], ["Si", 0.3333, 0.1667, 0.2107], ["Si", 0.5, 0.5, 0.2107], ["Si", 0.6667, 0.8333, 0.2107], ["Si", 0.5, 1.0, 0.2107], ["Si", 0.6667, 0.3333, 0.2107], ["Si", 0.8333, 0.6667, 0.2107], ["Si", 0.8333, 0.1667, 0.2107], ["C", 0.1667, 0.6667, 0.2239], ["C", 0.3333, 0.0, 0.2239], ["C", 0.1667, 0.1667, 0.2239], ["C", 0.3333, 0.5, 0.2239], ["C", 0.5, 0.8333, 0.2239], ["C", 0.5, 0.3333, 0.2239], ["C", 0.6667, 0.6667, 0.2239], ["C", 0.8333, 0.0, 0.2239], ["C", 0.6667, 0.1667, 0.2239], ["C", 0.8333, 0.5, 0.2239], ["C", 0.0, 0.8333, 0.2239], ["C", 0.0, 0.3333, 0.2239], ["H", 0.1667, 0.6667, 0.2463], ["H", 0.3333, 0.0, 0.2463], ["H", 0.1667, 0.1667, 0.2463], ["H", 0.3333, 0.5, 0.2463], ["H", 0.5, 0.8333, 0.2463], ["H", 0.5, 0.3333, 0.2463], ["H", 0.6667, 0.6667, 0.2463], ["H", 0.8333, 0.0, 0.2463], ["H", 0.6667, 0.1667, 0.2463], ["H", 0.8333, 0.5, 0.2463], ["H", 0.0, 0.8333, 0.2463], ["H", 0.0, 0.3333, 0.2463], ["Zn", 0.9845, 0.1662, 0.6302], ["Zn", 0.1663, 0.8788, 0.8903], ["O", 0.1446, 0.6344, 0.7033], ["O", 0.6781, 0.9772, 0.7039], ["Mg", 0.5078, 0.6289, 0.8156], ["Zn", 0.848, 0.3457, 0.626], ["O", 0.3426, 0.0132, 0.6532], ["Zn", 0.9557, 0.9909, 0.8908], ["Zn", 0.449, 0.5222, 0.7528], ["Mg", 0.8208, 0.1365, 0.6787], ["O", 0.4431, 0.7494, 0.8978], ["Zn", 0.4523, 0.336, 0.945], ["O", 0.8606, 0.5319, 0.7651], ["O", 0.7932, 0.8452, 0.7561], ["O", 0.295, 0.5194, 0.8097], ["O", 0.05, 0.8211, 0.6579], ["Zn", 0.9131, 0.5318, 0.8943], ["Mg", 0.1666, 0.8386, 0.6915], ["Zn", 0.9636, 0.2163, 0.8321], ["O", 0.8522, 0.5132, 0.6597], ["Zn", 0.7307, 0.2607, 0.8411], ["O", 0.3648, 0.9883, 0.7071], ["Zn", 0.1576, 0.6703, 0.9458], ["Mg", 0.1453, 0.1618, 0.9436], ["Mg", 0.9903, 0.4708, 0.6802], ["O", 0.5076, 0.0076, 0.6068], ["Mg", 0.5043, 0.3325, 0.7871], ["Zn", 0.3347, 0.007, 0.9465], ["O", 0.518, 0.3381, 0.6734], ["Zn", 0.5006, 0.8263, 0.943], ["Zn", 0.8145, 0.4824, 0.9467], ["Zn", 0.348, 0.3484, 0.6241], ["O", 0.4989, 0.9987, 0.9657], ["Zn", 0.1417, 0.3081, 0.8923], ["Zn", 0.6719, 0.834, 0.6778], ["Zn", 0.1648, 0.9179, 0.7902], ["Zn", 0.2381, 0.666, 0.8935], ["O", 0.3719, 0.0069, 0.9065], ["N", 0.7993, 0.3416, 0.9154], ["Zn", 0.2497, 0.1795, 0.7385], ["N", 0.5094, 0.5165, 0.9623], ["Mg", 0.4786, 0.9017, 0.7972], ["Mg", 0.6648, 0.9988, 0.6288], ["Zn", 0.9869, 0.3232, 0.9483], ["Mg", 0.5045, 0.1641, 0.6298], ["O", 0.5357, 0.2275, 0.7557], ["O", 0.3383, 0.9576, 0.8087], ["O", 0.1599, 0.3297, 0.9664], ["O", 0.4883, 0.2372, 0.8685], ["Mg", 0.999, 0.6692, 0.6272], ["O", 0.8458, 0.8777, 0.857], ["N", 0.842, 0.682, 0.609], ["Mg", 0.1752, 0.4802, 0.6296], ["Mg", 0.3131, 0.1608, 0.8931], ["O", 0.1614, 0.8389, 0.9649], ["O", 0.6639, 0.3323, 0.6092], ["Mg", 0.4125, 0.5524, 0.8835], ["Zn", 0.7169, 0.3449, 0.7428], ["O", 0.2164, 0.1819, 0.7001], ["O", 0.63, 0.8582, 0.8117], ["O", 0.3238, 0.3269, 0.7649], ["Mg", 0.7905, 0.6685, 0.7771], ["O", 0.1168, 0.0114, 0.9136], ["O", 0.2087, 0.4982, 0.8727], ["Zn", 0.3325, 0.4972, 0.9446], ["N", 0.0075, 0.3115, 0.6626], ["N", 0.3259, 0.6661, 0.9604], ["Mg", 0.5034, 0.5168, 0.682], ["Mg", 0.6192, 0.8425, 0.7362], ["O", 0.6624, 0.8368, 0.6072], ["O", 0.3345, 0.6666, 0.609], ["O", 0.9849, 0.995, 0.9656], ["O", 0.162, 0.9874, 0.7538], ["Mg", 0.8281, 0.8404, 0.6287], ["N", 0.4762, 0.6257, 0.7193], ["O", 0.9815, 0.1815, 0.9224], ["Mg", 0.8437, 0.9379, 0.7931], ["N", 0.5098, 0.5089, 0.6092], ["O", 0.1617, 0.3192, 0.6074], ["N", 0.9384, 0.3805, 0.8285], ["O", 0.332, 0.1636, 0.6087], ["O", 0.955, 0.8239, 0.8009], ["Zn", 0.3138, 0.6338, 0.7105], ["O", 0.825, 0.1636, 0.607], ["Mg", 0.1689, 0.9796, 0.6297], ["N", 0.8453, 0.6604, 0.9626], ["O", 0.0119, 0.0068, 0.6091], ["Zn", 0.704, 0.9313, 0.8485], ["Mg", 0.825, 0.1735, 0.8958], ["Zn", 0.8637, 0.4445, 0.7995], ["Mg", 0.3644, 0.1085, 0.8364], ["Mg", 0.9764, 0.5901, 0.73], ["O", 0.8377, 0.3975, 0.7118], ["Zn", 0.0254, 0.9536, 0.8346], ["O", 0.5034, 0.9009, 0.7585], ["O", 0.1801, 0.8325, 0.607], ["Zn", 0.9713, 0.8887, 0.7386], ["O", 0.6542, 0.3176, 0.9666], ["N", 0.3291, 0.3628, 0.9106], ["O", 0.5847, 0.5553, 0.7851], ["Zn", 0.5153, 0.9615, 0.8925], ["Mg", 0.2347, 0.3087, 0.8015], ["O", 0.5529, 0.5931, 0.854], ["O", 0.9752, 0.1689, 0.87], ["N", 0.3187, 0.1612, 0.963], ["Zn", 0.1475, 0.4932, 0.8343], ["O", 0.8224, 0.1599, 0.9679], ["Zn", 0.4491, 0.028, 0.7433], ["Mg", 0.5041, 0.67, 0.631], ["Zn", 0.6401, 0.3173, 0.8936], ["O", 0.6635, 0.1648, 0.6596], ["O", 0.3794, 0.2826, 0.8205], ["O", 0.9965, 0.491, 0.9656], ["Mg", 0.364, 0.1468, 0.6841], ["Mg", 0.1774, 0.3126, 0.6797], ["Mg", 0.6979, 0.3445, 0.6789], ["O", 0.6626, 0.3519, 0.8152], ["O", 0.7491, 0.5157, 0.8735], ["Mg", 0.6663, 0.1644, 0.9462], ["Zn", 0.7398, 0.692, 0.8778], ["O", 0.1868, 0.0066, 0.8591], ["O", 0.6678, 0.8395, 0.9659], ["O", 0.0221, 0.1149, 0.8081], ["Mg", 0.3505, 0.8475, 0.628], ["O", 0.808, 0.8108, 0.9146], ["O", 0.8251, 0.9984, 0.6524], ["Mg", 0.8652, 0.6958, 0.6769], ["Mg", 0.5657, 0.4153, 0.8448], ["Zn", 0.6845, 0.6744, 0.9463], ["O", 0.6688, 0.0811, 0.8623], ["Mg", 0.8207, 0.9982, 0.9436], ["O", 0.9691, 0.751, 0.7135], ["Mg", 0.9935, 0.8384, 0.9413], ["Zn", 0.5076, 0.9796, 0.6816], ["N", 0.6789, 0.6765, 0.6617], ["N", 0.0191, 0.5054, 0.6107], ["Mg", 0.6805, 0.5217, 0.6297], ["N", 0.0871, 0.6923, 0.9077], ["O", 0.4932, 0.8363, 0.6543], ["O", 0.3282, 0.4687, 0.6577], ["O", 0.6702, 0.0175, 0.9204]]}, "definitions": "The barrier for holes is the channel's valence edge less the insulator's, and that for electrons is the insulator's conduction edge less the channel's. By our own rule, the glass's valence edge passes over one filled level for every 20 anions, which in oxides usually puts it 0.2 to 0.7 eV under the highest, and with nitrogen can put it further. Its conduction edge passes over up to as many empty levels that are spread over fewer than ten atoms.", "run_times": ["r²SCAN and HSE06 on the channel's crystal (8 atoms): 8 s on 16 vCPUs (Intel Xeon).", "melt, quench and vibrations of the glass with PET-MAD, 6 runs (141 atoms): 3,472 to 3,669 s each on 4 vCPUs (AMD EPYC).", "r²SCAN relaxation of the glass in the DFT code, 6 runs (141 atoms): 331 to 997 s each on 16 vCPUs (AMD EPYC, Intel Xeon).", "levels of the glass in the DFT code, once with HSE06 and twice with dielectric-dependent PBE0, 6 runs (141 atoms): 510 to 981 s each on 16 vCPUs (AMD EPYC, Intel Xeon).", "melt and quench of the insulator on the channel with PET-MAD, 10 runs (309 atoms): 770 to 2,402 s each on 16 vCPUs (AMD EPYC, Intel Xeon).", "r²SCAN relaxation of the stack in the DFT code, 10 runs (405 atoms): 262 to 805 s each on 16 vCPUs (AMD EPYC, Intel Xeon)."]}